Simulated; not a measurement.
{"formula": "WIr", "space_group": "Pmma", "property": "surface energy and work function", "of": {"face": "(1 0 0)", "termination": "WIr, with WIr at 2.23 Å beneath it as cut"}, "method": {"name": "r²SCAN on a slab", "program": "dft", "known_error": "In our r²SCAN tests, work functions were 0.2 eV too low on average and up to 0.7 (37 faces of 16 crystals), and five elements' mean surface energies within 21% of measurement; compounds' are untested."}, "notes": ["The surface stress is rough: in our test on one face of a metal, it went from 0.8 to 1.9 N/m with the mesh and the thickness.", "The cut breaks 30.0 W–Ir (2.72 Å), 7.5 Ir–Ir (2.81 Å) and 7.5 W–W (2.78 Å) bonds per nm², for the two new faces together.", "The slab is bare and stoichiometric. A learned potential (PET-OMat) chose its cut and starting positions, from which r²SCAN relaxed it. A reconstruction may have been missed, and no other thickness was tried.", "The values leave out spin–orbit coupling."], "values": {"surface_energy_J_per_m2": 2.84, "work_function_eV": 4.99, "tensile_surface_stress_averaged_over_directions_N_per_m": 3.0, "outer_atoms_move_out_from_slab_middle_A": {"W": -0.12, "Ir": -0.04}}, "structure": {"cell": {"a": 4.456, "b": 2.766, "c": 4.827}, "sites": [["W", "2e", 0.25, 0, 0.1724], ["Ir", "2f", 0.25, 0.5, 0.6768]], "relaxed_in": "r²SCAN", "starting_structure": "a measured one from the Crystallography Open Database", "slab": {"atoms": 16, "thickness_A": 17.8, "surface_cell": {"a": 2.77, "b": 4.83, "gamma": 90.0}}}, "ground_state": {"method": "r²SCAN", "program": "dft", "energy_above_hull_meV_per_atom": 0, "magnetic_order": "none"}, "run_times": {"this_property": ["The learned potential PET-OMat, screening and relaxations of candidate slabs, 3 runs (at most 112 atoms): from 31 s (1 face) to 51 s (12 faces) on 16 vCPUs, summing to 2.1 min.", "r²SCAN relaxation in a fixed cell, 3 runs (cell with vacuum, 5 steps): from 56 s (12 atoms, 126 k-points) to 81 s (20 atoms, 84 k-points) on 16 vCPUs (AMD EPYC), summing to 3.4 min.", "r²SCAN single point, 3 runs (cell with vacuum): from 18 s (12 atoms, 260 k-points) to 38 s (16 atoms, 240 k-points) on 16 vCPUs, summing to 85 s.", "r²SCAN single point, 3 runs (4 atoms): from 12 s (3,640 k-points) to 34 s (3,600 k-points) on 4 vCPUs (AMD EPYC), summing to 66 s.", "Together these used 1.9 vCPU-hours.", "These runs were for 3 cuts of its faces together."]}}